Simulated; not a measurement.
{"formula": "Sr2GeN2", "space_group": "P4_2/mbc", "property": "surface energy and work function", "of": {"face": "(1 0 0)", "termination": "Ge, with N at 0.92 Å beneath it as cut"}, "method": {"name": "r²SCAN on a slab", "program": "dft", "known_error": "In our r²SCAN tests, work functions were 0.2 eV too low on average and up to 0.7 (37 faces of 16 crystals), and five elements' mean surface energies within 21% of measurement; compounds' are untested."}, "notes": ["The surface stress is rough: in our test on one face of a metal, it went from 0.8 to 1.9 N/m with the mesh and the thickness.", "The cut parts a slightly buckled plane of atoms, and a face that ends in the whole plane can have very different values.", "The cut breaks 6.3 Sr–N (2.61 to 2.68 Å) and 3.2 Ge–N (1.86 Å) bonds per nm², for the two new faces together.", "The slab is bare and stoichiometric. A learned potential (PET-OMat) chose its cut and starting positions, from which r²SCAN relaxed it. A reconstruction may have been missed, and no other thickness was tried."], "caution": "The crystal's structure or ground state is in some doubt; see the notes after the results.", "values": {"surface_energy_J_per_m2": 0.99, "work_function_eV": 3.05, "tensile_surface_stress_averaged_over_directions_N_per_m": 0.9, "outer_atoms_move_out_from_slab_middle_A": {"Ge": 0.15}}, "structure": {"cell": {"a": 11.768, "c": 5.387}, "sites": [["Sr", "8h", 0.0222, 0.3483, 0], ["Sr", "8h", 0.133, 0.919, 0], ["Ge", "8h", 0.2441, 0.6508, 0], ["N", "8h", 0.0989, 0.1337, 0], ["N", "8h", 0.1656, 0.5119, 0]], "relaxed_in": "r²SCAN", "starting_structure": "a measured one from the Crystallography Open Database", "slab": {"atoms": 40, "thickness_A": 11.8, "surface_cell": {"a": 5.39, "b": 11.77, "gamma": 90.0}}}, "ground_state": {"method": "r²SCAN", "program": "dft", "energy_above_hull_meV_per_atom": 0, "magnetic_order": "none"}, "notes_on_the_results": {"notes": ["Another cut of this face gives 0.93 J/m².", "The remaining notes are on the crystal's structure and ground state.", "The ground state's bands, in r²SCAN, touch or overlap only slightly, and that functional can close a real gap."]}, "run_times": {"this_property": ["The learned potential PET-OMat, first guess at the structure, which DFT may not use (40 atoms): 8 s on 4 vCPUs (Intel Xeon).", "The learned potential PET-OMat, screening and relaxations of candidate slabs, 4 runs: from 97 s (at most 112 atoms, 1 face) to 8.2 min (at most 200 atoms, 8 faces) on 16 vCPUs (AMD EPYC), summing to 14 min.", "r²SCAN relaxation in a fixed cell, 4 runs (cell with vacuum): from 61 s (40 atoms, 28 k-points, 5 steps) to 86 s (40 atoms, 28 k-points, 7 steps) on 16 vCPUs (AMD EPYC), summing to 4.8 min.", "r²SCAN single point, 7 runs: from 25 s (40 atoms, 325 k-points) to 1.8 min (80 atoms, 44 k-points, cell with vacuum) on 16 vCPUs (AMD EPYC), summing to 7.6 min.", "r²SCAN single point with band energies, 3 runs (cell with vacuum): from 97 s (80 atoms, 25 k-points, bands at 8 k-points) to 2.7 min (80 atoms, 44 k-points, bands at 18 k-points) on 16 vCPUs (AMD EPYC), summing to 6.0 min.", "Together these used 8.7 vCPU-hours.", "These runs were for 4 cuts of its faces together."]}}